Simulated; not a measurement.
{"film": "amorphous InGaZnO₄ of low density (5.24 g/cm³)", "defect": "one H in an oxygen vacancy", "method": "Plane-wave PAW DFT in VASP 6.6.1, with the potentials In_d, Ga_d_GW, Zn, O and H, at 450 eV, in a periodic amorphous cell of about 72 metal atoms, made self-consistent at the one k-point (¼, ¼, ¼). Each run begins with a rough one in PBEsol, which in a charged cell gives a BRMIX warning, as it starts from neutral atoms. Every run is a single point at a structure that r²SCAN relaxed in our DFT code, in a cell that a learned potential had quenched. A defect's structure is a minimum from a search about one site. It needn't be the lowest there, nor its charge the stable one. The cell has one defect for about 100 O, and a uniform background cancels any charge. Its O are matched to the perfect film's by the least movement, which also names any vacant site, and a distance from the defect is from the nearest of that site and its H. r²SCAN and LAK are meta-GGAs, and HSE06 is a screened hybrid. A hyperfine coupling, as ESR or ENDOR sees it, is between the cell's one unpaired electron and a nucleus, with the atoms at rest, scalar relativity and no spin–orbit coupling. It has an isotropic (Fermi contact) part and a dipolar one, and its principal values include both. The core's polarisation is included for O, and left out for the metals. The nuclear g-factors are 5.586 for ¹H, −0.758 for ¹⁷O, 1.231 for ¹¹⁵In, 1.344 for ⁶⁹Ga and 0.350 for ⁶⁷Zn, from PySCF's table. An atom's spin is that within its own sphere, so the atoms' spins add up to less than one, and H's small sphere holds only about 37% of a neutral H atom's. The spread is the share of the atoms over which the spin lies, by the participation ratio of their spins' sizes. The pattern's standard deviation is that in field of all the ESR lines together, resolved splittings included, from the couplings of all the cell's In, Ga and H, taken as those isotopes, over all directions, at a g of 2 and in a much greater field. It isn't one line's width, and where one nucleus gives most of it, ESR may see separate lines. In, Ga and Zn count as bonded to O within 2.65, 2.35 and 2.5 Å, and to H within 2.45, 2.2 and 2.25, and H to O within 1.3.", "film's_making": "The film is modelled by 8 cubic, periodic and stoichiometric cells of 168 atoms, with no surface and no hydrogen of their own. A learned potential cooled each from a melt, at 10 K/ps from 1,900 to 700 K, in a swollen box that it then released, which left it less dense, with wider voids. r²SCAN relaxed the cells to zero pressure, though a cube keeps a shear stress of about 1 GPa, and aged them: it put a vacancy (neutral, and +2) or a proton at each O, or a hydride beside each metal atom, relaxed, undid that and relaxed again, and kept any form that was over 0.04 eV lower with no O–O or metal–metal bond. A wider search can still find lower ones. A sputtered or ALD film isn't made so, and its structure may differ.", "known_errors": "Such a form is almost never the stable one, and many sites have none. Of about 2,100, 99% lay over the mean of the two neighbouring charges in HSE06, and a neutral H atom by 1.7 to 3.2 eV. In eight small radicals in r²SCAN, each element's largest principal values were on average within 3% of those of PySCF with all electrons. In another, whose spin lies in a p orbital of O, r²SCAN's isotropic part there was 50% too large, and HSE06's 4%. At a Zn with spin in its d shell, the core's term that is left out can exceed the isotropic coupling. In six defects' cells in r²SCAN, four k-points moved the largest isotropic coupling by at most 3%, though in three the gap closed, so a larger cell, which wasn't tried, might not hold the electron so. LAK's and HSE06's values are at r²SCAN's structure, and would differ at their own. No second code has repeated a film.", "lab_check": "Against the largest principal values at ten nuclei, of interstitial Zn in ZnSe, H in CaF₂, muonium in MgO and the radicals ZnH, GaO and InO, HSE06's median miss was 5%, with eight within 30%, which passes our bars of 15% and three quarters. r²SCAN's was 5%, and LAK's 6%. But the only Ga and In among them, in GaO and InO, were 46 and 68% too small in HSE06, 30 and 44% in r²SCAN, and 10 and 12% in LAK. We found no measured coupling of a vacancy, or in a film.", "series": "Hyperfine couplings: single H atoms in oxygen vacancies in amorphous InGaZnO₄ of low density (5.24 g/cm³)", "cell": {"name": "cell 2, site 87", "atoms_with_no_defect": "In24 Ga24 Zn24 O96", "side_Å": 13.11, "film's_density_g/cm³": 5.24}, "charge": "0", "hydrogen_is": "H on metal", "metals_about_the_vacant_site_in_the_perfect_film": "In2Zn", "electrons": "one more than O²⁻, OH⁻, H⁻ and H₂ need", "spin's_spread": {"r²SCAN": 0.055, "LAK": 0.053, "HSE06": 0.047}, "atom_with_the_most_spin_in_its_sphere": {"r²SCAN": "In 3", "LAK": "In 3", "HSE06": "In 3"}, "nuclei,_which_are_any_H_and_the_atoms_with_the_most_spin_or_contact_density": [{"nucleus": "¹H of atom 167", "neighbours_(and_how_many_O_each_metal_has)": "Zn at 1.54 Å (3 O), In at 2.31 Å (6 O); nearest O at 2.47 and 2.55 Å", "spin_in_s,_p_and_d": {"r²SCAN": "0.003 0.000 0.000", "LAK": "0.002 0.000 0.000", "HSE06": "0.002 0.000 0.000"}, "isotropic_coupling_MHz": {"r²SCAN": 10.2, "LAK": 8.0, "HSE06": 7.1}, "principal_values_MHz": {"r²SCAN": [9.3, 9.7, 11.5], "LAK": [7.1, 7.5, 9.3], "HSE06": [6.3, 6.6, 8.5]}}, {"nucleus": "¹¹⁵In of atom 3", "neighbours": "O at 2.04, 2.11, 2.16 and 2.51 Å; nearest metal Zn at 3.05 Å", "from_the_defect_Å": 1.94, "in_the_perfect_film": "O at 2.10, 2.10, 2.14, 2.25, 2.42 and 2.50 Å; nearest metal Zn at 2.89 Å", "moved_from_there_Å": 0.38, "spin_in_s,_p_and_d": {"r²SCAN": "0.086 0.063 0.010", "LAK": "0.090 0.070 0.008", "HSE06": "0.100 0.064 0.011"}, "isotropic_coupling_MHz": {"r²SCAN": 2695, "LAK": 2721, "HSE06": 2823}, "principal_values_MHz": {"r²SCAN": [2620, 2624, 2840], "LAK": [2638, 2643, 2882], "HSE06": [2742, 2746, 2981]}}, {"nucleus": "¹⁷O of atom 90", "neighbours_(and_how_many_O_each_metal_has)": "Zn at 1.90 Å (4 O), In at 2.04 Å (4 O), In at 2.15 Å (5 O)", "from_the_defect_Å": 2.36, "in_the_perfect_film": "Zn at 1.96 Å (4 O), Zn at 2.13 Å (5 O), In at 2.14 Å (6 O), In at 2.21 Å (5 O)", "moved_from_there_Å": 0.46, "spin_in_s,_p_and_d": {"r²SCAN": "0.005 0.081 0.000", "LAK": "0.005 0.083 0.000", "HSE06": "0.005 0.082 0.000"}, "isotropic_coupling_MHz": {"r²SCAN": -41.1, "LAK": -43.5, "HSE06": -40.1}, "principal_values_MHz": {"r²SCAN": [-25.1, -25.3, -72.8], "LAK": [-28.4, -28.6, -73.5], "HSE06": [-23.6, -23.9, -72.9]}}, {"nucleus": "¹¹⁵In of atom 0", "neighbours": "O at 2.02, 2.11, 2.11 and 2.19 Å; nearest metal Ga at 3.12 Å", "from_the_defect_Å": 1.82, "in_the_perfect_film": "O at 2.04, 2.08, 2.13, 2.19 and 2.28 Å; nearest metal Ga at 3.04 Å", "moved_from_there_Å": 0.47, "spin_in_s,_p_and_d": {"r²SCAN": "0.020 0.034 0.011", "LAK": "0.017 0.036 0.011", "HSE06": "0.023 0.035 0.011"}, "isotropic_coupling_MHz": {"r²SCAN": 597, "LAK": 524, "HSE06": 605}, "principal_values_MHz": {"r²SCAN": [552, 558, 681], "LAK": [475, 481, 615], "HSE06": [557, 563, 696]}}, {"nucleus": "¹⁷O of atom 106", "neighbours_(and_how_many_O_each_metal_has)": "In at 2.11 Å (4 O), In at 2.14 Å (4 O), In at 2.20 Å (5 O), In at 2.32 Å (6 O)", "from_the_defect_Å": 3.58, "in_the_perfect_film": "In at 2.10 Å (6 O), In at 2.17 Å (4 O), In at 2.19 Å (5 O), In at 2.36 Å (6 O)", "moved_from_there_Å": 0.06, "spin_in_s,_p_and_d": {"r²SCAN": "0.004 0.040 0.000", "LAK": "0.004 0.042 0.000", "HSE06": "0.005 0.041 0.000"}, "isotropic_coupling_MHz": {"r²SCAN": -38.8, "LAK": -38.9, "HSE06": -40.3}, "principal_values_MHz": {"r²SCAN": [-30.7, -30.8, -55.0], "LAK": [-31.0, -31.1, -54.6], "HSE06": [-31.8, -31.9, -57.3]}}, {"nucleus": "¹¹⁵In of atom 1", "neighbours": "O at 2.10, 2.21, 2.27, 2.27, 2.27 and 2.43 Å; H at 2.31 Å; nearest metal Zn at 3.01 Å", "from_the_defect_Å": 2.31, "in_the_perfect_film": "O at 2.05, 2.13, 2.16, 2.19 and 2.30 Å; nearest metal Zn at 2.99 Å", "moved_from_there_Å": 0.39, "spin_in_s,_p_and_d": {"r²SCAN": "0.006 0.003 0.001", "LAK": "0.006 0.003 0.001", "HSE06": "0.006 0.003 0.001"}, "isotropic_coupling_MHz": {"r²SCAN": 173, "LAK": 149, "HSE06": 164}, "principal_values_MHz": {"r²SCAN": [170, 170, 179], "LAK": [146, 146, 156], "HSE06": [161, 161, 171]}}, {"nucleus": "¹¹⁵In of atom 23", "neighbours": "O at 2.09, 2.10, 2.15, 2.18 and 2.22 Å; nearest metal Zn at 3.21 Å", "from_the_defect_Å": 3.49, "in_the_perfect_film": "O at 2.07, 2.11, 2.13, 2.18 and 2.21 Å; nearest metal Zn at 2.99 Å", "moved_from_there_Å": 0.14, "spin_in_s,_p_and_d": {"r²SCAN": "0.002 0.000 0.000", "LAK": "0.002 0.000 0.000", "HSE06": "0.002 0.000 0.000"}, "isotropic_coupling_MHz": {"r²SCAN": 63.1, "LAK": 42.6, "HSE06": 53.3}, "principal_values_MHz": {"r²SCAN": [62.1, 62.8, 64.4], "LAK": [41.6, 42.3, 44.0], "HSE06": [52.4, 53.0, 54.6]}}], "ESR_pattern's_standard_deviation_mT": {"whole": {"r²SCAN": 284.3, "LAK": 285.2, "HSE06": 297.2}, "without_the_nucleus_that_adds_most": {"r²SCAN": 65.1, "LAK": 56.8, "HSE06": 65.4}}, "run_times": ["r²SCAN single point with spin, and hyperfine couplings, in VASP (168 atoms): 2,877 s on 16 vCPUs (Intel Xeon).", "LAK single point with spin, and hyperfine couplings, in VASP (168 atoms): 3,149 s on 16 vCPUs (AMD EPYC).", "HSE06 single point with spin, and hyperfine couplings, in VASP (168 atoms): 2,756 s on 32 vCPUs (Intel Xeon)."]}